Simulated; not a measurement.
{"formula": "K2UI5", "space_group": "Pnma", "property": "magnetic ground state among collinear orders", "method": {"name": "r²SCAN+U (U = 1 eV on uranium)", "program": "dft", "known_error": "On oxides and halides of Ce and uranium we have tested it on only two measured magnets, which are too few to give its error."}, "notes": ["The moments are spins alone, and a site's is that within a sphere whose radius is about 0.4 of its atom's shortest bond.", "The values with spin–orbit coupling rest on a further run, with no atom moved and the spins started along c. All the others leave it out. A small change in an actinide's spin doesn't show that the coupling matters little.", "The moments on uranium are the spins alone, without the orbital moment, which opposes the spin and is usually as large or larger. The real moments on uranium, and their order, may be quite different, or they may vanish.", "In our tests on UO₂, CeO₂ and CeF₃, the gap in r²SCAN+U was about 1 to 3 eV too narrow (against the measured gaps in Chen and Kaltsoyannis, J. Phys. Chem. C 126, 11426, 2022; Lukens et al., Chemical Science, 2023; and Itoh et al., Journal of Luminescence, 2009).", "With spin–orbit coupling a gap in r²SCAN+U is usually too narrow, so it needn't be nearer the real one than the gap without."], "caution": "Some of these results are doubtful; see the notes after them.", "values": {"magnetic_order": "ferromagnetic", "kind_of_order_is_decided_in_this_method": false, "net_moment_μB_per_formula_unit": 3.0, "magnetisation_T": 0.11, "site_moments_μB": {"U": 2.88}, "with_spin_orbit": {"sizes_of_spin_moments_μB": {"U": 2.77}, "net_spin_moment_μB_per_formula_unit": 2.9}, "without_it_on_the_same_k_points": {"sizes_of_spin_moments_μB": {"U": 2.88}, "net_spin_moment_μB_per_formula_unit": 3.0}, "list_of_orders": [{"order": "parallel spins", "energy_meV_per_magnetic_atom": 0}, {"order": "spins opposed in none of the U–U pairs at 5.15 Å and half at 7.91 Å", "energy_meV_per_magnetic_atom": 0.0}, {"order": "spins opposed in none of the U–U pairs at 5.15 Å and all at 7.91 Å", "energy_meV_per_magnetic_atom": 0.1}, {"order": "spins opposed in half of the U–U pairs at 5.15 Å and half at 7.91 Å", "energy_meV_per_magnetic_atom": 0.7}, {"order": "spins opposed in all of the U–U pairs at 5.15 Å and half at 7.91 Å", "energy_meV_per_magnetic_atom": 1.5}]}, "structure": {"cell": {"a": 14.488, "b": 9.905, "c": 9.2}, "sites": [["K", "8d", 0.1722, 0.0038, 0.0573], ["U", "4c", 0.0041, 0.25, 0.577], ["I", "4c", 0.0056, 0.25, 0.9345], ["I", "4c", 0.1828, 0.25, 0.3705], ["I", "4c", 0.2902, 0.25, 0.8359], ["I", "8d", 0.0788, 0.5451, 0.6699]], "relaxed_in": "r²SCAN+U (U = 1 eV on uranium)", "starting_structure": "a calculated one from the Materials Project"}, "ground_state": {"method": "r²SCAN+U", "program": "dft", "energy_above_hull_meV_per_atom": 0}, "notes_on_the_results": {"notes": ["By their coarse meshes of k-points, the list's energies can be several meV off.", "The magnetic order is undecided, since the lowest states are too close to rank with confidence. One of them has opposed spins and no net moment, and the values are for another.", "This is the lowest state found from ten collinear starts. The list's distances and energies, per U, are from rougher runs with fewer k-points, on the structure relaxed from parallel spins. In the rougher runs, an opposed order at +1.6 meV per U has a gap in r²SCAN+U that is 0.17 eV wider than parallel spins'. The list leaves out further states, from +0.7 up.", "The electrons with a U may settle in several states, and this is the lowest that a search found in this cell.", "The ground state's band edges weren't searched for again with spin–orbit coupling, so its gap with that may be too wide."]}}